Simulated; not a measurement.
{"formula": "C2H5Li2NO6S", "space_group": "Pna2_1", "property": "phonon spectrum", "method": {"name": "harmonic phonons by finite displacements in r²SCAN+rVV10", "program": "The DFT code for the forces and phonopy 4.13 for the interpolation, with our own scripts for the force constants and sums", "known_error": "In our tests of r²SCAN on insulators without moments, the highest optical frequency at Γ, without any longitudinal shift, was typically 1.3% from the measured one (91 crystals) and the entropy at 298 K 1.2% (62), with nine in ten within about 6 and 4%, but one soft polar mode was 30% too low."}, "notes": ["The force constants are from frozen waves at 8 distinct wavevectors, on a superlattice that is at least 9 Å across.", "The LO–TO splitting is from Born charges and ε∞ found by perturbation theory with r²SCAN.", "The optical frequencies at Γ are without the shift of the longitudinal modes.", "The sums over the modes are given whether or not the crystal survives to each temperature, and leave out anharmonicity and thermal expansion.", "An instability between the calculated wavevectors could be missed, as could a weak one to a uniform strain.", "The Debye temperature is that of a Debye spectrum with the same mean frequency, and can lie far from the usual one, which rests on the sound waves.", "The dispersion's lines are in the reciprocal axes of the conventional cell, and run from Γ up to the wave that doubles the primitive cell. A point with * is interpolated, which is least sure for the lowest branches, and can make a real mode imaginary. At ζ = 0 the longitudinal modes have their shift for that direction. On a superlattice under 10 Å across, a low mode with * can be off by half or more, as one was in our test of HfVGe. Only the lowest and the highest modes are listed, and … stands for the rest.", "Wavevectors q are in the reciprocal axes of the conventional cell.", "The remaining notes are on the crystal's structure and ground state.", "The gap in r²SCAN+rVV10 is typically 20 to 30% too narrow, by our tests."], "caution": "Some of these results are doubtful; see the notes after them.", "values": {"has_imaginary_modes": null, "highest_frequency_cm-1": 3393, "optical_frequencies_at_gamma_cm-1": [30, 39, 49, 55, 60, 71, 76, 83, 90, 93, 97, 100, 103, 108, 109, 118, 119, 119, 119, 125, 125, 127, 128, 132, 134, 137, 143, 145, 148, 158, 165, 165, 165, 167, 176, 177, 188, 191, 195, 199, 204, 218, 218, 226, 230, 234, 237, 261, 267, 289, 295, 295, 306, 351, 352, 375, 377, 381, 383, 392, 393, 404, 404, 419, 421, 428, 430, 436, 436, 438, 441, 448, 452, 454, 454, 454, 461, 462, 465, 486, 490, 492, 496, 503, 516, 519, 519, 524, 525, 539, 541, 543, 544, 593, 594, 596, 597, 604, 605, 608, 612, 640, 640, 645, 650, 650, 651, 653, 660, 682, 682, 687, 689, 874, 874, 878, 882, 915, 915, 920, 922, 992, 992, 994, 996, 1051, 1051, 1053, 1054, 1083, 1083, 1094, 1094, 1096, 1096, 1098, 1100, 1102, 1105, 1122, 1135, 1142, 1145, 1152, 1157, 1164, 1177, 1187, 1189, 1329, 1329, 1333, 1333, 1373, 1373, 1384, 1386, 1437, 1437, 1438, 1438, 1470, 1470, 1474, 1475, 1503, 1504, 1537, 1540, 1596, 1596, 1607, 1608, 1647, 1651, 1653, 1659, 1684, 1685, 1685, 1685, 3050, 3050, 3051, 3051, 3108, 3108, 3109, 3109, 3220, 3220, 3222, 3226, 3288, 3288, 3295, 3298, 3378, 3379, 3385, 3392], "highest_longitudinal_frequency_at_gamma_cm-1": 3393, "frequencies_at_zone_boundary_cm-1": {"q = (1/2, 0, 0)": [24, 24, 28, 28, 46, 46, 57, 57, 73, 73, 75, 75, 93, 93, 101, 101, 109, 109, 119, 119, 124, 124, 126, 126, 129, 129, 136, 136, 140, 140, 150, 150, 155, 155, 166, 166, 175, 175, 186, 186, 195, 195, 202, 202, 223, 223, 228, 228, 235, 235, 264, 264, 292, 292, 305, 305, 351, 351, 376, 376, 382, 382, 392, 392, 404, 404, 420, 420, 430, 430, 436, 436, 440, 440, 451, 451, 454, 454, 462, 462, 464, 464, 490, 490, 499, 499, 516, 516, 519, 519, 525, 525, 542, 542, 544, 544, 594, 594, 597, 597, 604, 604, 612, 612, 640, 640, 650, 650, 651, 651, 660, 660, 682, 682, 688, 688, 874, 874, 882, 882, 915, 915, 921, 921, 992, 992, 996, 996, 1051, 1051, 1054, 1054, 1083, 1083, 1094, 1094, 1096, 1096, 1099, 1099, 1105, 1105, 1130, 1130, 1148, 1148, 1156, 1156, 1180, 1180, 1195, 1195, 1329, 1329, 1333, 1333, 1373, 1373, 1386, 1386, 1438, 1438, 1438, 1438, 1470, 1470, 1474, 1474, 1504, 1504, 1541, 1541, 1596, 1596, 1608, 1608, 1648, 1648, 1657, 1657, 1685, 1685, 1685, 1685, 3050, 3050, 3051, 3051, 3108, 3108, 3109, 3109, 3220, 3220, 3226, 3226, 3288, 3288, 3299, 3299, 3378, 3378, 3393, 3393], "q = (0, 0, 1/2)": [30, 30, 50, 50, 69, 69, 75, 75, 81, 81, 82, 82, 96, 96, 96, 96, 105, 105, 112, 112, 116, 116, 122, 122, 133, 133, 138, 138, 143, 143, 152, 152, 158, 158, 162, 162, 174, 174, 178, 178, 195, 195, 198, 198, 224, 224, 224, 224, 254, 254, 255, 255, 290, 290, 291, 291, 367, 367, 372, 372, 383, 383, 386, 386, 421, 421, 421, 421, 426, 426, 427, 427, 441, 441, 443, 443, 462, 462, 464, 464, 467, 467, 470, 470, 498, 498, 498, 498, 529, 529, 532, 532, 546, 546, 547, 547, 594, 594, 595, 595, 606, 606, 606, 606, 642, 642, 642, 642, 656, 656, 657, 657, 686, 686, 687, 687, 878, 878, 880, 880, 917, 917, 918, 918, 993, 993, 993, 993, 1052, 1052, 1052, 1052, 1092, 1092, 1093, 1093, 1097, 1097, 1098, 1098, 1120, 1120, 1125, 1125, 1149, 1149, 1153, 1153, 1171, 1171, 1186, 1186, 1332, 1332, 1333, 1333, 1378, 1378, 1378, 1378, 1438, 1438, 1438, 1438, 1472, 1472, 1472, 1472, 1527, 1527, 1532, 1532, 1601, 1601, 1602, 1602, 1660, 1660, 1662, 1662, 1690, 1690, 1694, 1694, 3050, 3050, 3050, 3050, 3109, 3109, 3109, 3109, 3221, 3221, 3222, 3222, 3293, 3293, 3294, 3294, 3384, 3384, 3384, 3384], "q = (1/2, 0, 1/2)": [43, 43, 43, 43, 72, 72, 72, 72, 83, 83, 83, 83, 97, 97, 97, 97, 102, 102, 102, 102, 120, 120, 120, 120, 137, 137, 137, 137, 147, 147, 147, 147, 164, 164, 164, 164, 174, 174, 174, 174, 196, 196, 196, 196, 224, 224, 224, 224, 254, 254, 254, 254, 290, 290, 290, 290, 369, 369, 369, 369, 385, 385, 385, 385, 421, 421, 421, 421, 427, 427, 427, 427, 442, 442, 442, 442, 463, 463, 463, 463, 468, 468, 468, 468, 498, 498, 498, 498, 531, 531, 531, 531, 546, 546, 546, 546, 594, 594, 594, 594, 606, 606, 606, 606, 642, 642, 642, 642, 657, 657, 657, 657, 687, 687, 687, 687, 879, 879, 879, 879, 918, 918, 918, 918, 993, 993, 993, 993, 1052, 1052, 1052, 1052, 1092, 1092, 1092, 1092, 1098, 1098, 1098, 1098, 1122, 1122, 1122, 1122, 1150, 1150, 1150, 1150, 1180, 1180, 1180, 1180, 1332, 1332, 1332, 1332, 1378, 1378, 1378, 1378, 1438, 1438, 1438, 1438, 1472, 1472, 1472, 1472, 1530, 1530, 1530, 1530, 1602, 1602, 1602, 1602, 1661, 1661, 1661, 1661, 1692, 1692, 1692, 1692, 3050, 3050, 3050, 3050, 3109, 3109, 3109, 3109, 3222, 3222, 3222, 3222, 3294, 3294, 3294, 3294, 3384, 3384, 3384, 3384], "q = (0, 1/2, 1/2)": [45, 45, 73, 73, 79, 79, 87, 87, 98, 98, 101, 101, 106, 106, 108, 108, 113, 113, 118, 118, 130, 130, 140, 140, 143, 143, 147, 147, 149, 149, 162, 162, 167, 167, 173, 173, 175, 175, 178, 178, 179, 179, 188, 188, 200, 200, 206, 206, 218, 218, 226, 226, 298, 298, 300, 300, 370, 370, 376, 376, 380, 380, 391, 391, 403, 403, 407, 407, 425, 425, 437, 437, 441, 441, 445, 445, 450, 450, 456, 456, 470, 470, 476, 476, 493, 493, 499, 499, 521, 521, 535, 535, 542, 542, 545, 545, 595, 595, 599, 599, 602, 602, 608, 608, 654, 654, 654, 654, 661, 661, 663, 663, 688, 688, 689, 689, 881, 881, 882, 882, 920, 920, 921, 921, 994, 994, 995, 995, 1050, 1050, 1050, 1050, 1093, 1093, 1095, 1095, 1102, 1102, 1110, 1110, 1131, 1131, 1135, 1135, 1144, 1144, 1153, 1153, 1163, 1163, 1165, 1165, 1329, 1329, 1329, 1329, 1375, 1375, 1375, 1375, 1440, 1440, 1440, 1440, 1477, 1477, 1477, 1477, 1517, 1517, 1517, 1517, 1596, 1596, 1597, 1597, 1667, 1667, 1669, 1669, 1684, 1684, 1685, 1685, 3051, 3051, 3052, 3052, 3108, 3108, 3109, 3109, 3225, 3225, 3225, 3225, 3294, 3294, 3294, 3294, 3381, 3381, 3382, 3382], "q = (0, 1/2, 0)": [48, 48, 68, 68, 85, 85, 88, 88, 93, 93, 101, 101, 106, 106, 110, 110, 115, 115, 126, 126, 130, 130, 131, 131, 136, 136, 147, 147, 149, 149, 155, 155, 163, 163, 171, 171, 174, 174, 178, 178, 181, 181, 189, 189, 203, 203, 207, 207, 219, 219, 228, 228, 296, 296, 298, 298, 370, 370, 377, 377, 382, 382, 390, 390, 393, 393, 398, 398, 428, 428, 429, 429, 438, 438, 443, 443, 461, 461, 463, 463, 476, 476, 476, 476, 511, 511, 516, 516, 521, 521, 526, 526, 539, 539, 542, 542, 595, 595, 599, 599, 603, 603, 608, 608, 654, 654, 654, 654, 658, 658, 658, 658, 688, 688, 690, 690, 878, 878, 885, 885, 918, 918, 922, 922, 994, 994, 996, 996, 1050, 1050, 1051, 1051, 1092, 1092, 1093, 1093, 1110, 1110, 1112, 1112, 1130, 1130, 1135, 1135, 1145, 1145, 1152, 1152, 1155, 1155, 1174, 1174, 1326, 1326, 1331, 1331, 1373, 1373, 1383, 1383, 1438, 1438, 1443, 1443, 1476, 1476, 1477, 1477, 1517, 1517, 1518, 1518, 1586, 1586, 1607, 1607, 1662, 1662, 1668, 1668, 1680, 1680, 1685, 1685, 3051, 3051, 3052, 3052, 3108, 3108, 3109, 3109, 3221, 3221, 3230, 3230, 3292, 3292, 3296, 3296, 3379, 3379, 3383, 3383], "q = (1/2, 1/2, 1/2)": [56, 56, 70, 70, 76, 76, 86, 86, 95, 95, 99, 99, 104, 104, 108, 108, 115, 115, 117, 117, 136, 136, 137, 137, 142, 142, 146, 146, 154, 154, 165, 165, 166, 166, 169, 169, 174, 174, 178, 178, 180, 180, 188, 188, 201, 201, 204, 204, 222, 222, 223, 223, 299, 299, 299, 299, 372, 372, 373, 373, 382, 382, 390, 390, 403, 403, 407, 407, 424, 424, 438, 438, 440, 440, 445, 445, 450, 450, 455, 455, 471, 471, 476, 476, 496, 496, 497, 497, 521, 521, 535, 535, 543, 543, 544, 544, 596, 596, 597, 597, 604, 604, 608, 608, 654, 654, 654, 654, 662, 662, 662, 662, 689, 689, 689, 689, 881, 881, 882, 882, 921, 921, 921, 921, 994, 994, 995, 995, 1050, 1050, 1050, 1050, 1093, 1093, 1095, 1095, 1102, 1102, 1110, 1110, 1131, 1131, 1135, 1135, 1145, 1145, 1152, 1152, 1164, 1164, 1165, 1165, 1329, 1329, 1329, 1329, 1375, 1375, 1375, 1375, 1440, 1440, 1440, 1440, 1477, 1477, 1477, 1477, 1517, 1517, 1517, 1517, 1596, 1596, 1596, 1596, 1667, 1667, 1668, 1668, 1684, 1684, 1685, 1685, 3051, 3051, 3051, 3051, 3108, 3108, 3109, 3109, 3225, 3225, 3225, 3225, 3294, 3294, 3294, 3294, 3381, 3381, 3381, 3381], "q = (1/2, 1/2, 0)": [61, 61, 63, 63, 80, 80, 88, 88, 91, 91, 102, 102, 104, 104, 109, 109, 116, 116, 123, 123, 131, 131, 131, 131, 139, 139, 144, 144, 150, 150, 158, 158, 161, 161, 171, 171, 176, 176, 176, 176, 182, 182, 188, 188, 203, 203, 208, 208, 220, 220, 228, 228, 296, 296, 298, 298, 372, 372, 374, 374, 385, 385, 387, 387, 394, 394, 398, 398, 428, 428, 429, 429, 440, 440, 441, 441, 461, 461, 463, 463, 475, 475, 477, 477, 512, 512, 516, 516, 522, 522, 525, 525, 540, 540, 542, 542, 596, 596, 598, 598, 605, 605, 607, 607, 654, 654, 654, 654, 658, 658, 658, 658, 688, 688, 690, 690, 878, 878, 885, 885, 918, 918, 922, 922, 995, 995, 996, 996, 1050, 1050, 1051, 1051, 1092, 1092, 1093, 1093, 1110, 1110, 1111, 1111, 1130, 1130, 1136, 1136, 1143, 1143, 1152, 1152, 1156, 1156, 1174, 1174, 1326, 1326, 1331, 1331, 1373, 1373, 1383, 1383, 1438, 1438, 1443, 1443, 1476, 1476, 1477, 1477, 1517, 1517, 1518, 1518, 1586, 1586, 1607, 1607, 1662, 1662, 1668, 1668, 1680, 1680, 1685, 1685, 3051, 3051, 3052, 3052, 3108, 3108, 3109, 3109, 3221, 3221, 3230, 3230, 3292, 3292, 3296, 3296, 3379, 3379, 3383, 3383]}, "dispersion_cm-1": {"(ζ, 0, 0)": {"ζ = 0": [0, 0, 0, 30, 39, 49, 55, 60, 71, 76, 83, 91, 93, 97, 100, 103, 108, "…", 3299, 3378, 3379, 3392, 3393], "ζ = 1/4*": [14, 14, 25, 29, 40, 46, 58, 61, 69, 76, 80, 84, 89, 95, 101, "…", 3299, 3378, 3379, 3392, 3393], "ζ = 1/2": [24, 24, 27, 27, 46, 46, 57, 57, 73, 73, 75, 75, 93, 93, 101, 101, 109, 109, 119, 119, 124, 124, 126, 126, 129, 129, 135, 135, 140, 140, "…", 3226, 3226, 3288, 3288, 3299, 3299, 3378, 3378, 3393, 3393]}, "(0, ζ, 0)": {"ζ = 0": [0, 0, 0, 36, 39, 49, 55, 60, 71, 76, 83, 90, 93, 97, 100, 103, 108, "…", 3302, 3378, 3379, 3385, 3392], "ζ = 1/4*": [30, 38, 43, 52, 63, 73, 75, 80, 83, 89, 95, 98, 103, 105, 108, "…", 3299, 3378, 3379, 3384, 3386], "ζ = 1/2": [49, 49, 68, 68, 85, 85, 88, 88, 93, 93, 101, 101, 106, 106, 110, 110, 115, 115, 126, 126, 130, 130, 131, 131, 136, 136, 147, 147, 149, 149, "…", 3230, 3230, 3292, 3292, 3296, 3296, 3379, 3379, 3383, 3383]}, "(0, 0, ζ)": {"ζ = 0": [0, 0, 0, 30, 39, 50, 55, 60, 71, 76, 83, 90, 93, 97, 102, 103, 108, "…", 3298, 3379, 3384, 3385, 3392], "ζ = 1/4*": [29, 30, 34, 40, 50, 62, 65, 69, 70, 73, 86, 87, 90, 97, 98, "…", 3296, 3381, 3384, 3385, 3389], "ζ = 1/2": [30, 30, 50, 50, 69, 69, 75, 75, 81, 81, 82, 82, 96, 96, 96, 96, 105, 105, 112, 112, 116, 116, 122, 122, 133, 133, 138, 138, 143, 143, "…", 3221, 3221, 3222, 3222, 3293, 3293, 3294, 3294, 3384, 3384, 3384, 3384]}}, "density_of_states": {"bin_width_cm-1": 200, "percent_of_modes": [22, 10, 17, 8, 6, 12, 4, 7, 5, 0, 0, 0, 0, 0, 0, 4, 6]}, "mean_frequency_cm-1": 931, "mean_frequency_by_element_cm-1": {"Li": 434, "C": 904, "O": 499, "N": 721, "H": 1752, "S": 682}, "debye_temperature_of_the_mean_frequency_K": 1787, "widest_gap_cm-1": 1345, "branch_groups": [{"branches": 52, "range_cm-1": [0, 268], "kinetic_energy_percent": {"O": 60, "C": 12}}, {"branches": 4, "range_cm-1": [289, 307], "kinetic_energy_percent": {"O": 31, "H": 29, "N": 27}}, {"branches": 40, "range_cm-1": [351, 554], "kinetic_energy_percent": {"Li": 51, "O": 32}}, {"branches": 8, "range_cm-1": [593, 612], "kinetic_energy_percent": {"O": 44, "C": 21, "H": 19, "S": 10}}, {"branches": 8, "range_cm-1": [640, 663], "kinetic_energy_percent": {"O": 74, "S": 17}}, {"branches": 4, "range_cm-1": [682, 692], "kinetic_energy_percent": {"O": 44, "C": 37, "H": 15}}, {"branches": 4, "range_cm-1": [874, 885], "kinetic_energy_percent": {"H": 69, "C": 23}}, {"branches": 4, "range_cm-1": [915, 922], "kinetic_energy_percent": {"O": 42, "C": 37, "H": 14}}, {"branches": 4, "range_cm-1": [992, 996], "kinetic_energy_percent": {"O": 98}}, {"branches": 4, "range_cm-1": [1050, 1054], "kinetic_energy_percent": {"C": 40, "N": 28, "H": 25}}, {"branches": 20, "range_cm-1": [1083, 1197], "kinetic_energy_percent": {"O": 33, "S": 26, "H": 26, "C": 11}}, {"branches": 4, "range_cm-1": [1326, 1333], "kinetic_energy_percent": {"H": 81}}, {"branches": 4, "range_cm-1": [1372, 1389], "kinetic_energy_percent": {"H": 60, "C": 23, "O": 13}}, {"branches": 4, "range_cm-1": [1437, 1451], "kinetic_energy_percent": {"H": 48, "C": 34, "O": 16}}, {"branches": 4, "range_cm-1": [1470, 1477], "kinetic_energy_percent": {"H": 61, "C": 26, "O": 12}}, {"branches": 4, "range_cm-1": [1503, 1541], "kinetic_energy_percent": {"H": 79, "N": 14}}, {"branches": 4, "range_cm-1": [1586, 1610], "kinetic_energy_percent": {"H": 84}}, {"branches": 4, "range_cm-1": [1647, 1669], "kinetic_energy_percent": {"H": 42, "C": 40, "O": 16}}, {"branches": 4, "range_cm-1": [1680, 1705], "kinetic_energy_percent": {"H": 72, "C": 18}}, {"branches": 4, "range_cm-1": [3050, 3052], "kinetic_energy_percent": {"H": 95}}, {"branches": 4, "range_cm-1": [3108, 3109], "kinetic_energy_percent": {"H": 90}}, {"branches": 4, "range_cm-1": [3220, 3239], "kinetic_energy_percent": {"H": 94}}, {"branches": 4, "range_cm-1": [3288, 3302], "kinetic_energy_percent": {"H": 93}}, {"branches": 4, "range_cm-1": [3378, 3393], "kinetic_energy_percent": {"H": 93}}], "zero_point_energy_meV_per_atom": 173.2, "vibrational_free_energy_meV_per_atom": {"50 K": 173, "100 K": 172, "200 K": 165, "298 K": 155, "600 K": 99, "1000 K": -17}, "vibrational_entropy_J_per_K_mol_atoms": {"50 K": 1.2, "100 K": 3.7, "200 K": 8.4, "298 K": 12.6, "600 K": 22.8, "1000 K": 32.6}, "isochoric_heat_capacity_J_per_K_mol_atoms": {"50 K": 2.3, "100 K": 5.0, "200 K": 9.0, "298 K": 11.9, "600 K": 17.4, "1000 K": 20.7}, "isochoric_specific_heat_at_298_K_J_per_g_K": 1.09, "mean_on_site_force_constant_N_per_m": {"Li": 83, "C": 867, "O": 385, "N": 999, "H": 250, "S": 1254}, "rms_displacement_along_one_axis_at_298_K_Å": null, "rms_displacement_along_one_axis_at_0_K_Å": null, "rms_displacement_by_axis_at_298_K_Å": null}, "structure": {"cell": {"a": 16.231, "b": 4.934, "c": 7.566}, "sites": [["Li", "4a", 0.1926, 0.2234, 0], ["Li", "4a", 0.2059, 0.2243, 0.4397], ["C", "4a", 0.0519, 0.7053, 0.6987], ["C", "4a", 0.0926, 0.4315, 0.7245], ["O", "4a", 0.0771, 0.7433, 0.2413], ["O", "4a", 0.0976, 0.3379, 0.8779], ["O", "4a", 0.1186, 0.3203, 0.5859], ["O", "4a", 0.1909, 0.4238, 0.2212], ["O", "4a", 0.1935, 0.8407, 0.0544], ["O", "4a", 0.2095, 0.8473, 0.3744], ["N", "4a", 0.0113, 0.7991, 0.8624], ["H", "4a", 0.015, 0.0127, 0.3423], ["H", "4a", 0.0055, 0.6923, 0.5947], ["H", "4a", 0.0354, 0.3291, 0.4013], ["H", "4a", 0.0521, 0.8076, 0.9657], ["H", "4a", 0.0983, 0.8545, 0.6604], ["S", "4a", 0.1669, 0.7144, 0.2241]], "relaxed_in": "r²SCAN+rVV10", "starting_structure": "a measured one from the Crystallography Open Database"}, "ground_state": {"method": "r²SCAN+rVV10", "program": "dft", "energy_above_hull_meV_per_atom": 57, "magnetic_order": "none"}, "notes_on_the_results": {"notes": ["The zone's boundary is listed only where a wave doubles the cell. The softest mode there has 56% of its kinetic energy on O, 16% on S and 12% on C, and moves the atoms mostly along c.", "A mode at Γ or on the zone's boundary is too soft, beside the calculation's noise, to be sure of its frequency or that it's real, so the displacements are unsettled and may be far off, and the sums at 50 to 200 K are less sure than the rest."]}, "run_times": {"this_property": ["r²SCAN+rVV10 single point, 460 runs: from 10 s (68 atoms, 32 k-points) to 98 s (136 atoms, 16 k-points) on 16 vCPUs, summing to 5.4 h.", "r²SCAN DFPT permittivity and Born charges with their ground state (68 atoms, 16 k-points, further k-points of its own for the field's response): 28 s on 16 vCPUs (Intel Xeon).", "phonopy, phonon spectrum and thermal properties from given force constants (68 atoms): 22 s on 4 vCPUs (AMD EPYC).", "phonopy, phonon density of states from given force constants (68 atoms): 7 s on 4 vCPUs (AMD EPYC).", "phonopy, phonon dispersion from given force constants (68 atoms): 4 s on 4 vCPUs (AMD EPYC).", "Together these used 86 vCPU-hours."]}}